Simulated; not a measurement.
{"formula": "LaAgSeS", "space_group": "R-3m", "property": "effective masses", "method": {"name": "r²SCAN+rVV10 without spin–orbit coupling or phonons, as the bare bands' conductivity masses, averaged over each edge's carriers at 300 K", "program": "The DFT code and BoltzTraP2 26.3.1", "known_error": "In our tests against HSE06 with spin–orbit coupling, r²SCAN's mean masses were 8% off for the electrons of 12 semiconductors and 13% off for the holes of nine, which were mostly too light."}, "notes": ["A carrier's mass is the harmonic mean over directions.", "The distance to the next band is the least at one k-point, among the states within 0.1 eV of the edge.", "Coordinates of k are in the reciprocal axes of the conventional cell.", "The remaining notes are on the crystal's structure and ground state.", "r²SCAN+rVV10 puts Cu's and Ag's filled d levels too high, so such a compound's gap is typically 0.6 to 1.1 eV too narrow, and can close."], "values": {"electron_mass_mₑ": 0.59, "electron_masses_by_direction_mₑ": {"in the ab plane": 0.52, "along c": 0.81}, "electron_density_of_states_mass_mₑ": 0.54, "effective_density_of_conduction_states_at_300_K_per_cm3": 9.9e+18, "conduction_bottom_at": "Γ", "distance_to_the_next_conduction_band_eV": 0.44, "hole_mass_mₑ": 1.6, "hole_masses_by_direction_mₑ": {"in the ab plane": 1.5, "along c": 1.9}, "hole_density_of_states_mass_mₑ": 4.2, "effective_density_of_valence_states_at_300_K_per_cm3": 2.1e+20, "valence_top_at": "near k = (0.1, 0, 0.83)", "distance_to_the_next_valence_band_eV": 0.0}, "structure": {"cell": {"a": 4.573, "c": 33.375}, "sites": [["Ag", "6c", 0, 0, 0.1937], ["La", "6c", 0, 0, 0.3908], ["Se", "6c", 0, 0, 0.1124], ["S", "6c", 0, 0, 0.3025]], "relaxed_in": "r²SCAN+rVV10", "starting_structure": "a calculated one from the Alexandria database"}, "ground_state": {"method": "r²SCAN+rVV10", "program": "dft", "energy_above_hull_meV_per_atom": 41, "magnetic_order": "none"}, "run_times": {"this_property": ["r²SCAN+rVV10 single point with band energies, 3 runs (8 atoms, 50 k-points): from 7 s (bands at 1 k-point) to 35 s (bands at 42 k-points) on 4 vCPUs (AMD EPYC), summing to 66 s.", "r²SCAN+rVV10 single point with band energies, 4 runs (8 atoms, 50 k-points): from 9 s to 13 s (both of those: bands at 320 k-points) on 16 vCPUs (AMD EPYC), summing to 45 s.", "BoltzTraP2, band interpolation and Boltzmann transport (8 atoms, 6 bands, 474 irreducible k-points): 29 s on 4 vCPUs (AMD EPYC).", "Together these used 18 vCPU-minutes."]}}